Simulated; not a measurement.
{"formula": "MoAs2", "space_group": "C2/m", "property": "orbital make-up of the electronic states", "method": {"name": "r²SCAN, with Löwdin's projections of the states", "program": "our DFT code", "known_error": "In our tests on 61 crystals, our DFT code and VASP agreed within 0.05 eV on a centre and 1 point on a share nine times in ten, but another choice of orbitals often changes a share by 10 to 60% of itself, and typically moves a centre by 0.1 eV, or by 0.3 for an early metal's d and 0.7 for a metal's p."}, "notes": ["Our DFT code projects the states on free atoms' orbitals, made orthogonal by Löwdin's method, and our own script averages over energy, so counts and shares are approximate.", "A shell's centre is the mean energy of the middle 80% of its filled states, over all its element's atoms, and its marks are the means around their 10% and 90% points. Its count includes its share of the bonds, so a formally empty shell has one too.", "Energies are from the Fermi level, and states are counted down to −17 eV. A shell may have gaps between its marks, so its centre is a mean and needn't be a level. Weight in a distant band can pull a mark far out, and the centre too.", "Densities of states are of both spins, and are converged to about 5%, except beside narrow peaks and in dips. Those at the Fermi level are averaged over about 0.1 eV, so beside a steep edge they take in its tail.", "The rest of the states lies in shells that aren't named, such as most elements' outer s, or in no orbital, as between the atoms. Most metals' empty p shells aren't projected on, so their neighbours' counts and shares take in part of that weight."], "caution": "The crystal's structure or ground state is in some doubt; see the notes after the results.", "structure": {"cell": {"a": 9.065, "b": 3.328, "c": 7.74, "beta": 119.33}, "sites": [["Mo", "4i", 0.1543, 0, 0.2022], ["As", "4i", 0.1457, 0, 0.5316], ["As", "4i", 0.4031, 0, 0.1049]], "relaxed_in": "r²SCAN", "starting_structure": "a measured one from the Crystallography Open Database"}, "values": {"filled_shells": {"Mo 4d": {"electrons_per_atom": 5.4, "centre_eV": -3.09, "lower_mark_eV": -7.7, "upper_mark_eV": -0.7}, "As 4s": {"electrons_per_atom": 1.6, "centre_eV": -11.75, "lower_mark_eV": -14.0, "upper_mark_eV": -6.4}, "As 4p": {"electrons_per_atom": 3.3, "centre_eV": -4.29, "lower_mark_eV": -8.3, "upper_mark_eV": -2.0}}, "states_at_the_fermi_level_per_eV_per_atom": 0.32, "mean_states_per_eV_per_atom_in_ranges_from_the_fermi_level": {"−1.5 to 0 eV": 0.28, "−0.3 to 0 eV": 0.29, "0 to 0.3 eV": 0.37, "0 to 1.5 eV": 0.59}, "shares_at_the_fermi_level_percent": {"Mo 4d": 62, "As 4p": 28, "As 4s": 6, "the rest": 4}, "states_at_the_fermi_level_per_eV_per_atom_of_its_element": {"Mo 4d": 0.59, "As 4s": 0.027, "As 4p": 0.13}}, "ground_state": {"method": "r²SCAN", "program": "our DFT code", "energy_above_hull_meV_per_atom": 0, "magnetic_order": "none"}, "notes_on_the_results": {"notes": ["Within 1.5 eV of the Fermi level the density of states, per eV and atom and averaged over about 0.1 eV, is highest (0.94) at +1.25 eV. Within 1.5 eV of the Fermi level it is lowest (0.085) at −1.05 eV.", "The remaining notes are on the crystal's structure and ground state.", "The crystal's relaxation began in space group C2 with 6 atoms in the primitive cell, and ended within 0.03 Å of the higher symmetry of space group C2/m.", "Learned potentials relaxed some other structures of this formula and put them higher, and DFT didn't calculate them, so one may still be lower."]}, "run_times": {"this_property": ["Our DFT code, r²SCAN single point with density of states (6 atoms, 12×12×12 k-mesh, 22×22×22 k-mesh for the density of states): 44 s on 16 vCPUs (AMD EPYC)."]}}